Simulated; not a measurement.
{"formula": "GdI2", "space_group": "P6_3/mmc", "property": "band gap", "method": {"name": "HSE06, without phonons or spin–orbit coupling, but for the values that name the coupling", "program": "dft", "known_error": "In our tests on 150 semiconductors to which it gave 1 to 4 eV, HSE06 missed the measured gap by 0.3 eV on average, and was up to about 1 eV too narrow in ionic ones."}, "notes": ["That is with the moments along c, and is only an estimate, since a magnet's band edges may be other states in the two methods.", "The remaining notes are on the crystal's structure and ground state.", "r²SCAN+rVV10 can choose the wrong magnetic order, or give one to a crystal that really has none."], "caution": "The crystal's structure or ground state is in some doubt; see the notes after the results.", "structure": {"cell": {"a": 4.085, "c": 15.13}, "sites": [["Gd", "2b", 0, 0, 0.25], ["I", "4f", "1/3", "2/3", 0.1145]], "relaxed_in": "r²SCAN+rVV10", "starting_structure": "a calculated one, made by putting other elements into a structure from the Materials Project or the Crystallography Open Database and relaxing it with the learned potential PET-OMat"}, "values": {"band_gap_eV": 1.03, "gap_type": "indirect", "valence_top_at": "A", "conduction_bottom_at": "M", "least_direct_gap_eV": 1.68, "least_direct_gap_at": "A", "band_gap_with_spin_orbit_eV": 0.89}, "ground_state": {"method": "r²SCAN+rVV10", "program": "dft", "energy_above_hull_meV_per_atom": 0, "band_gap_eV": 0.77, "band_gap_with_spin_orbit_eV": 0.63, "magnetic_order": "antiferromagnetic", "kind_of_order_is_decided_in_this_method": false}, "notes_on_the_results": {"notes": ["The gap with spin–orbit coupling is HSE06's, less the 0.14 eV that the coupling takes from the gap in r²SCAN+rVV10 on this structure.", "The remaining notes are on the crystal's structure and ground state.", "The magnetic order is undecided, since the lowest states are too close to rank with confidence.", "The gap depends on the order: in r²SCAN+rVV10 and on the same k-points, another state, with a net moment of 8.0 μB per formula unit, has a gap that is 0.29 eV narrower."]}, "run_times": {"this_property": ["HSE06 single point with band energies (6 atoms, 50 k-points, bands at 5 k-points, spin-polarised): 2.3 min on 16 vCPUs (Intel Xeon).", "PBEsol+U single point (6 atoms, 16 k-points, spin-polarised): 4 s on 4 vCPUs (Intel Xeon 6975P-C).", "HSE06 single point (6 atoms, 50 k-points, spin-polarised): 50 s on 16 vCPUs (AMD EPYC).", "Together these used 50 vCPU-minutes."]}}